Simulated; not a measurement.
{"formula": "CrGa2Sb2", "space_group": "Ibam", "property": "plasma frequency and Fermi velocity", "method": {"name": "r²SCAN", "program": "The DFT code and BoltzTraP2 26.3.1", "known_error": "In our tests on 28 metals, its plasma frequencies missed the measured ones by 13% in the median and were mostly too high, most of all in the magnets Fe and FeSn, at 1.7 and 2.6 times the measured."}, "notes": ["BoltzTraP2 interpolated the bands from 1518 irreducible k-points. The sums over the Fermi surface are at 300 K, without spin–orbit coupling. The plasma frequency is Drude's, unscreened. All electrons are taken to have one mean free path λ, which isn't calculated. Correlations that make electrons heavier are left out.", "These are the figures of the magnetic order that is given, and can change much with that order.", "The remaining notes are on the crystal's structure and ground state.", "r²SCAN puts the magnetic metals Cr, Fe and Co too low in energy beside many of their compounds, so one that has been made can seem unstable, most of all where that element is among its competing phases.", "A non-collinear magnetic order, of which none was calculated, may be lower.", "r²SCAN can give a metal moments that are too large, or that the real one lacks, and can choose the wrong order."], "caution": "Some of these results are doubtful; see the notes after them.", "values": {"plasma_frequency_eV": 1.16, "rms_fermi_velocity_1e5_m_per_s": 3.23, "resistivity_times_mean_free_path_1e-16_ohm_m2": 144, "lowest_plasma_frequency_eV": 0.84, "highest_plasma_frequency_eV": 1.35, "resistivity_times_mean_free_path_along_best_axis_1e-16_ohm_m2": 107, "resistivity_times_mean_free_path_along_worst_axis_1e-16_ohm_m2": 288}, "structure": {"cell": {"a": 5.973, "b": 11.81, "c": 5.888}, "sites": [["Cr", "4a", 0, 0, 0.25], ["Ga", "8j", 0.2303, 0.371, 0], ["Sb", "8j", 0.2262, 0.6381, 0]], "relaxed_in": "r²SCAN", "starting_structure": "a calculated one from the Open Quantum Materials Database"}, "ground_state": {"method": "r²SCAN", "program": "dft", "energy_above_hull_meV_per_atom": 117, "magnetic_order": "antiferromagnetic"}, "notes_on_the_results": {"notes": ["The plasma frequency is 1.35 eV along b, 1.21 along a and 0.84 along c, with a root mean square of 1.16.", "The resistivity times λ is 107 × 10⁻¹⁶ Ω m² along b, 123 along a and 288 along c, with a harmonic mean of 144.", "In this method it has few carriers, whose number rests on a slight overlap of the bands, so these figures are only rough."]}, "run_times": {"this_property": ["r²SCAN single point with band energies, 11 runs (20 atoms, 288 k-points, spin-polarised): from 1.7 min (bands at 42 k-points) to 10 min (bands at 320 k-points) on 16 vCPUs, summing to 54 min.", "BoltzTraP2, band interpolation and Boltzmann transport, 5 runs (20 atoms): from 4 s (16 bands, 42 irreducible k-points) to 24 s (18 bands, 1,518 irreducible k-points) on 4 vCPUs (Intel Xeon), summing to 48 s.", "Together these used 14 vCPU-hours."]}}